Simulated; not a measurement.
{"formula": "C10H8BrN3O2", "space_group": "P-1", "property": "band gap under pressure", "method": {"name": "r²SCAN+rVV10, from cells of slightly less and more volume with the shape and atoms relaxed, at 0 K", "program": "dft", "known_error": "In our tests of r²SCAN on nine mostly stiff crystals without moments, the gap's dE/d ln V was on average 1.0 eV from the measured one and its dE/dP 7 meV per GPa, though a soft crystal's error per GPa can be many times that."}, "notes": ["The remaining notes are on the crystal's structure and ground state.", "In a crystal of molecules, the gap in r²SCAN+rVV10 was typically 35 to 45% narrower than by G₀W₀ in our tests."], "values": {"gap_slope_with_pressure_meV_per_GPa": null, "gap_slope_with_log_volume_eV": null, "least_direct_gap_slope_with_log_volume_eV": null, "hydrostatic_bulk_modulus_GPa": null}, "structure": {"cell": {"a": 6.737, "b": 6.89, "c": 11.146, "alpha": 107.37, "beta": 94.34, "gamma": 91.09}, "sites": [["C", "2i", 0.0038, 0.1865, 0.417], ["C", "2i", 0.0159, 0.0287, 0.3063], ["C", "2i", 0.1762, 0.2785, 0.49], ["C", "2i", 0.1902, 0.5233, 0.2566], ["C", "2i", 0.2027, 0.9665, 0.2697], ["C", "2i", 0.2157, 0.5982, 0.1472], ["C", "2i", 0.2499, 0.8199, 0.0401], ["C", "2i", 0.2673, 0.6211, 0.9656], ["C", "2i", 0.3621, 0.2125, 0.4526], ["C", "2i", 0.3768, 0.056, 0.3416], ["H", "2i", 0.1164, 0.0457, 0.7516], ["H", "2i", 0.1416, 0.7626, 0.5546], ["H", "2i", 0.123, 0.6373, 0.3305], ["H", "2i", 0.0971, 0.3835, 0.2281], ["H", "2i", 0.1682, 0.401, 0.5768], ["H", "2i", 0.3346, 0.4876, 0.2947], ["H", "2i", 0.4802, 0.9975, 0.6899], ["H", "2i", 0.5042, 0.7164, 0.4894], ["O", "2i", 0.3207, 0.6779, 0.7793], ["O", "2i", 0.329, 0.3677, 0.7902], ["N", "2i", 0.2176, 0.8025, 0.1563], ["N", "2i", 0.2455, 0.4874, 0.0326], ["N", "2i", 0.3077, 0.5517, 0.8377], ["Br", "2i", 0.2564, 0.072, 0.0135]], "relaxed_in": "r²SCAN+rVV10", "starting_structure": "a measured one from the Crystallography Open Database"}, "ground_state": {"method": "r²SCAN+rVV10", "program": "dft", "energy_above_hull_meV_per_atom": 411, "band_gap_eV": 2.56, "magnetic_order": "none"}, "notes_on_the_results": {"notes": ["Under pressure the structure rearranges, with atoms moving by up to 0.38 Å, so the numbers that follow may be far off, and don't count as results. With 2% less and more volume (steps of 0.02 in ln V), and the shape and atoms relaxed, the pressure changes by +0.28 and −0.17 GPa, which is a bulk modulus of 11.2 GPa. Each 1% of volume changes a by 0.43%, b by 0.21% and c by 0.31%, and the angles too. The r²SCAN+rVV10 gap changes by −39 meV when squeezed and by +46 meV when stretched, so dE/d ln V is 2.14 eV and dE/dP is −191.9 meV per GPa. The least direct gap changes by −28 meV when squeezed and by +39 meV when stretched. Those make no single slope. The squeezed side alone gives a dE/d ln V of 1.41 eV and the stretched side 1.93, and neither counts as a result.", "The remaining notes are on the crystal's structure and ground state.", "Its volume ends 5% smaller than in the measured structure from which it began. The calculation leaves out thermal and zero-point expansion."]}, "run_times": {"this_property": ["r²SCAN+rVV10 relaxation in a fixed cell, 11 runs (48 atoms, 90 k-points): from 38 s (1 step) to 3.6 min (15 steps) on 16 vCPUs, summing to 21 min.", "r²SCAN+rVV10 single point with band energies, 3 runs (48 atoms, 24 k-points): from 17 s (bands at 48 k-points) to 18 s (bands at 45 k-points) on 16 vCPUs (Intel Xeon), summing to 52 s.", "Together these used 5.8 vCPU-hours."]}}